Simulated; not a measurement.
{"title": "On amorphous HfF₄, Ga(CH₃)₃ hands one CH₃ to one Hf atom, and leaves with one of the surface's halogen atoms", "sort": "barrier of a ligand exchange", "process": "A model of a step in thermal atomic layer etching. Materials and reagents are varied systematically, so this pair needn't be a known or workable etch.", "equation": "F* + Ga(CH₃)₃ → CH₃* + GaF(CH₃)₂", "notation": "A star marks what is bound to the surface. Each gas is the one written molecule, though some would condense or form dimers, as those of Al and Ga do strongly.", "surface": "amorphous HfF₄. The reacting atom is one of the top Hf atoms, chosen for its low coordination. It starts with 6 F as neighbours, of which 2 F are terminal. Only paths that hand the ligand to that atom were searched.", "series": [{"series": "On fluorides and fluorinated surfaces, Ga(CH₃)₃ hands one CH₃ to a metal atom, and leaves with one of the surface's halogen atoms", "what_changes": "the surface", "here": "amorphous HfF₄"}, {"series": "On surfaces of HfF₄, Ga(CH₃)₃ hands one CH₃ to a metal atom, and leaves with one of the surface's halogen atoms", "what_changes": "the face or the site", "here": "amorphous HfF₄"}, {"series": "On amorphous HfF₄, a reagent hands one CH₃ to one Hf atom, and leaves with one of the surface's halogen atoms", "what_changes": "the reagent", "here": "Ga(CH₃)₃"}, {"series": "On amorphous HfF₄, M(CH₃)₃ hands one CH₃ to one Hf atom, and leaves with one of the surface's halogen atoms", "what_changes": "the central atom M", "here": "Ga"}, {"series": "On amorphous HfF₄, GaL₃ hands one L to one Hf atom, and leaves with one of the surface's halogen atoms", "what_changes": "the ligand L", "here": "CH₃"}], "method": {"slab": "The slab is the lowest of 16 melts that were quenched within about 25 ps by the learned potential PET-MAD with D3(BJ). Both its sides were relaxed in r²SCAN+rVV10 before its lowest atoms were held. For this record DFT relaxed all but the 41 held atoms of the slab's 105 (Hf₂₁F₈₄), in a periodic cell of 11.80 by 11.80 Å at 90° (1.39 nm²) that is 27.5 Å high.", "dft": "Plane-wave PAW DFT, with a cutoff of 570 eV (around which the plane waves fade out), the Γ point alone, Gaussian smearing of 0.02 eV and a dipole correction. Each gas is one molecule in a box, at the same cutoff. Structures were converged on r²SCAN+rVV10's own forces, to 0.03 eV/Å unless a doubt says otherwise, by our optimiser, in which a learned potential only chooses the next point. Each energy is then a single point with a search for lower electronic states, magnetic ones included. The values in HSE06-D3(BJ), rev-vdW-DF2, RPBE and ωB97M-V are such single points on r²SCAN+rVV10's structures, and not those methods' own minima or saddles. RPBE has no dispersion term, so can put a state that dispersion binds, as it does a large adsorbed molecule, far too high.", "search": "Paths were searched with the potential PET-MAD (PET-MAD-S 1.6, learned from r²SCAN without spin), with D3(BJ) added. From 42 choices of reacting atoms it relaxed 224 poses with the bonds half made, tried to climb from 42 of them to saddles, and drove the bonds from 52 other starts, and found 58 paths, repeats included. The choices were of these sorts: Ga goes to a terminal F of the same Hf atom; Ga goes to a bridging F of the same Hf atom; Ga goes to a bridging F that isn't bonded to that Hf atom; Ga goes to a terminal F that isn't bonded to that Hf atom. 2 of the lowest paths were then tried in DFT. The record gives one that runs downhill from the gas if there is one, and otherwise the lowest, preferring those without side reactions. Each saddle has a negative curvature in DFT, and was followed down on both sides. A lower path, or another reaction altogether, may exist. Any barrier between the gas and the path's start wasn't searched for in DFT. Where a path's products lie above its saddle, it was ranked mostly by their energy in the potential. The potential also searched for deeper bound states, from about 30 starts in which the ligand had already passed.", "zero_point_terms": "They are harmonic, from the vibrations of 20 atoms at and around the reacting bonds, with all the others held.", "warnings": "The optimiser's points go through the program's interface for dynamics, which can warn of a trajectory's energy whenever the search jumps to an unrelated structure. A real change of electronic state at a given structure shows against its single point, and is then listed as a doubt."}, "known_errors": ["This sort missed our check against the temperatures at which chlorosilanes begin to exchange Cl for F on fluoride powders, which tests only an order. Over 14 cases, the path's highest point over the free reagent in r²SCAN+rVV10 put 16 of 22 like pairs (73%) in the measured order, where the mark was 75% and chance gives 50%. No other reagent or sort of surface was tested. Si(CH₃)₄, which doesn't react, lay above SiCl₄ on 5 of the 5 fluorides that have both values, where the mark was 5 of 6. No single step's measured barrier was found.", "A search with twice the effort and another seed led DFT to a highest saddle or a product over 0.1 eV lower in 8 of 28 repeated cases (by up to 1.19 eV), and to another sort of outcome in 3. On bare oxides alone, it found a lower one in 4 of 7. A finer k-mesh changed 14 cases' energies by 0.003 eV on average (0.4% of their mean size), and by at most 0.01.", "Molecules and crystals passed our check of the changes between like cases, against measured or tabulated enthalpies, which include the vibrations that these energies lack. r²SCAN+rVV10's mean errors, with their shares of the enthalpies' mean size, were 0.17 eV (5%) for 19 sublimations of halides, 0.10 eV (9%) for 13 gaseous dimers and adducts, 0.31 eV (33%) for 9 gas reactions that each exchange two to four F for Cl (half of it from InF₃ alone) and 0.33 eV (35%) for 4 reactions that form gaseous acetylacetonates. In the first two groups its values mostly lie above the enthalpies. On r²SCAN+rVV10's structures the four shares were 4, 8, 50 and 52% in HSE06-D3(BJ); 11, 10, 39 and 46% in rev-vdW-DF2; 43, 42, 41 and 53% in RPBE; 4, 5, 35 and 24% in ωB97M-V.", "Energies are electronic ones, extrapolated to no smearing, with no zero-point, thermal or entropy terms and no spin–orbit coupling. They hold for this slab and coverage, and the slab's size wasn't varied for this case."], "doubts": ["An amorphous surface has many unlike sites, and this is one site of one small model."], "reacting_bonds": {"site_and_mechanism": "Ga goes to a terminal F of the same Hf atom", "bonds_to_form": ["C115–Hf101", "Ga106–F58"], "bonds_to_break": ["Ga106–C115"], "bonds_free_to_break_or_stay": ["F58–Hf101"]}, "outcome": "One saddle was found on the path. This path's largest rise is from the path's start to the products apart. Off this path, a larger rise is the leaving molecule's desorption (with any later settling of the surface), after the exchange, from the most strongly bound state that a separate search found.", "values": [{"quantity": "barrier", "definition": "The energy of the saddle less that of the path's start.", "eV": {"r²SCAN+rVV10": 0.06, "HSE06-D3(BJ)": 0.05, "rev-vdW-DF2": 0.04, "RPBE": 0.03, "ωB97M-V": 0.02}, "agreement": "The slab's 4 methods with dispersion span 0.04 eV.", "zero_point_term_to_add_eV": {"r²SCAN+rVV10": -0.02}}, {"quantity": "saddle's energy from the gas", "definition": "The energy of the saddle less that of the reactants apart. It's negative where the saddle lies below the gas's level.", "eV": {"r²SCAN+rVV10": -0.92, "HSE06-D3(BJ)": -0.85, "rev-vdW-DF2": -0.66, "RPBE": 0.24, "ωB97M-V": -0.88}, "agreement": "The slab's 4 methods with dispersion agree on the sign, and span 0.26 eV, or 28% of r²SCAN+rVV10's value. RPBE, without dispersion, has the opposite sign to r²SCAN+rVV10.", "zero_point_term_to_add_eV": {"r²SCAN+rVV10": 0.08}}, {"quantity": "reverse barrier", "definition": "The energy of the saddle less that of the path's end.", "eV": {"r²SCAN+rVV10": 0.04, "HSE06-D3(BJ)": 0.05, "rev-vdW-DF2": 0.04, "RPBE": 0.07, "ωB97M-V": 0.05}, "agreement": "The slab's 4 methods with dispersion span 0.01 eV.", "zero_point_term_to_add_eV": {"r²SCAN+rVV10": 0.01}}, {"quantity": "largest rise", "definition": "Each method's own largest rise from one state to a later one, between the reactants and the products, among the path's states that it calculated. In r²SCAN+rVV10 it's from the path's start to the products apart.", "eV": {"r²SCAN+rVV10": 1.95, "HSE06-D3(BJ)": 1.81, "rev-vdW-DF2": 1.59, "RPBE": 0.84, "ωB97M-V": 1.91}, "agreement": "The slab's 4 methods with dispersion span 0.36 eV, or 18% of r²SCAN+rVV10's value.", "zero_point_term_to_add_eV": {"r²SCAN+rVV10": -0.11}}, {"quantity": "adsorption energy", "definition": "The energy of the path's start less that of the reactants apart. It's negative where the gas binds. That state is a chemically bound adduct, with Ga106–F58 formed. Only places near the reacting sites were searched.", "eV": {"r²SCAN+rVV10": -0.97, "HSE06-D3(BJ)": -0.9, "rev-vdW-DF2": -0.69, "RPBE": 0.21, "ωB97M-V": -0.9}, "agreement": "The slab's 4 methods with dispersion agree on the sign, and span 0.28 eV, or 29% of r²SCAN+rVV10's value. RPBE, without dispersion, has the opposite sign to r²SCAN+rVV10.", "zero_point_term_to_add_eV": {"r²SCAN+rVV10": 0.09}}, {"quantity": "reaction energy", "definition": "The energy of the products apart less that of the reactants apart. It's negative where the step releases energy. The surface after was relaxed from this path's end, and may not be in its lowest form.", "eV": {"r²SCAN+rVV10": 0.98, "HSE06-D3(BJ)": 0.91, "rev-vdW-DF2": 0.89, "RPBE": 0.84, "ωB97M-V": 0.98}, "agreement": "The slab's 4 methods with dispersion agree on the sign, and span 0.09 eV, or 9% of r²SCAN+rVV10's value. RPBE, without dispersion, has the same sign as r²SCAN+rVV10.", "zero_point_term_to_add_eV": {"r²SCAN+rVV10": -0.02}}, {"quantity": "reaction energy before anything leaves", "definition": "The energy of the path's end less that of the reactants apart.", "eV": {"HSE06-D3(BJ)": -0.9, "rev-vdW-DF2": -0.7, "RPBE": 0.17, "ωB97M-V": -0.93}, "zero_point_term_to_add_eV": {"r²SCAN+rVV10": 0.07}}, {"quantity": "desorption energy of what leaves", "definition": "The energy of the products apart less that of the path's end. It includes the surface's relaxation afterwards, and no barrier to it was searched for.", "eV": {"r²SCAN+rVV10": 1.94, "HSE06-D3(BJ)": 1.81, "rev-vdW-DF2": 1.59, "RPBE": 0.68, "ωB97M-V": 1.91}, "agreement": "The slab's 4 methods with dispersion agree on the sign, and span 0.35 eV, or 18% of r²SCAN+rVV10's value. RPBE, without dispersion, has the same sign as r²SCAN+rVV10.", "zero_point_term_to_add_eV": {"r²SCAN+rVV10": -0.09}}, {"quantity": "energy of the deepest bound state that a separate search found", "definition": "From the reactants apart. The potential proposed it, and DFT relaxed it. The way into it wasn't calculated. In it the exchange is done, and the molecule that is to leave is still adsorbed. It has the bonds F36–Ga106 2.06, F58–Hf101 2.05, F58–Ga106 1.96, Hf101–C111 2.21, Ga106–C107 1.93 and Ga106–C115 1.92 Å.", "eV": {"r²SCAN+rVV10": -1.13, "HSE06-D3(BJ)": -0.99, "rev-vdW-DF2": -0.76, "RPBE": 0.41, "ωB97M-V": -1.11}, "agreement": "The slab's 4 methods with dispersion agree on the sign, and span 0.37 eV, or 33% of r²SCAN+rVV10's value. RPBE, without dispersion, has the opposite sign to r²SCAN+rVV10."}, {"quantity": "rise from that state", "definition": "The energy of the leaving gas and the surface after the step, less that state's. It is the leaving molecule's desorption (with any later settling of the surface), after the exchange, from the most strongly bound state that a separate search found. It matters only if the molecule reaches that state. The other values count from the path's own states.", "eV": {"r²SCAN+rVV10": 2.11, "HSE06-D3(BJ)": 1.9, "rev-vdW-DF2": 1.65, "RPBE": 0.43, "ωB97M-V": 2.09}, "agreement": "The slab's 4 methods with dispersion span 0.46 eV, or 22% of r²SCAN+rVV10's value."}], "rate_constants": {"about": "log₁₀ of rates in s⁻¹ over one saddle at one site, by harmonic transition-state theory. Each takes its method's energies, and r²SCAN+rVV10's quantum vibrations of the atoms that the zero-point terms cover, with those under 50 cm⁻¹ raised to that. The spread is that of the methods with dispersion. It isn't the whole error, since tunnelling, other paths, anharmonic motion and the other atoms' entropy are left out. None is given where a barrier is too low for the theory, or from a molecule that the method binds by under 3kT. They haven't been checked against measurements, and aren't rates of growth or etching.", "tables": [{"of": "From the gas over the saddle. It's for a free site and an ideal gas at 1 Torr, and holds while adsorbed molecules mostly desorb again. None is given where they would mostly fill the site. The products lie above this saddle, so the whole step can be far slower.", "rates": [{"celsius": 250, "log10_per_second": {"r²SCAN+rVV10": null, "HSE06-D3(BJ)": null, "rev-vdW-DF2": 4.3, "RPBE": -4.4, "ωB97M-V": null}}, {"celsius": 350, "log10_per_second": {"r²SCAN+rVV10": null, "HSE06-D3(BJ)": null, "rev-vdW-DF2": 3.4, "RPBE": -3.8, "ωB97M-V": null}}]}, {"of": "Backwards from the path's end over the saddle. The molecule can desorb instead, so this doesn't rank gases by how readily they react.", "rates": [{"celsius": 150, "log10_per_second": {"r²SCAN+rVV10": 11.6, "HSE06-D3(BJ)": 11.4, "rev-vdW-DF2": 11.6, "RPBE": 11.2, "ωB97M-V": 11.5}, "spread_in_decades": 0.2}, {"celsius": 250, "log10_per_second": {"r²SCAN+rVV10": 11.7, "HSE06-D3(BJ)": 11.6, "rev-vdW-DF2": 11.7, "RPBE": 11.4, "ωB97M-V": 11.6}, "spread_in_decades": 0.1}, {"celsius": 350, "log10_per_second": {"r²SCAN+rVV10": 11.7, "HSE06-D3(BJ)": 11.6, "rev-vdW-DF2": 11.7, "RPBE": 11.5, "ωB97M-V": 11.7}, "spread_in_decades": 0.1}]}]}, "notes": ["The bond Ga106–F58 is already made at the path's start, so the reagent is chemically bound there, and any barrier to that bond's forming is unknown."], "states": {"about": "All of these are r²SCAN+rVV10's, unless a key names another method. An atom's number is its place in the cell, and a bonded neighbour is any atom within about 1.3 times the sum of the covalent radii, which at a saddle can be a mere contact. Energies count from the surface before the step, with any arriving gas far away. An imaginary wavenumber is from DFT's curvature along a direction that the optimiser's model gave, so its size is a lower limit. Stiff vibrations are the harmonic ones above 1300 cm⁻¹, of the atoms around the reacting bonds alone. A slab's gap and edges are those of the whole thin slab at its k-points, surface states and underside included, so they aren't the material's own. Where a molecule has no bound empty level, its LUMO is a state of its box. The dipole is the whole cell's, and is positive where its positive end is on top.", "in_order": [{"state": "the surface before the step", "is": "a minimum", "lengths_Å": {"F58–Hf101": 1.88}, "bonded_neighbours_Å": {"F58": "Hf101 1.88", "Hf101": "F58 1.88, F29 1.88, F81 2.06, F43 2.08, F40 2.08, F64 2.14"}, "bader_charges_e": {"F58": -0.68, "Hf101": 2.89}, "gap_eV": {"r²SCAN+rVV10": 6.51, "HSE06-D3(BJ)": 8.09}, "band_edges_from_the_vacuum_eV": {"r²SCAN+rVV10": {"highest_filled": -10.42, "lowest_empty": -3.9}, "HSE06-D3(BJ)": {"highest_filled": -11.54, "lowest_empty": -3.45}}, "dipole_e_Å": 0.31}, {"state": "the arriving gas", "is": "a molecule of GaC₃H₉", "lengths_Å": {"Ga106–C115": 1.96}, "bonded_neighbours_Å": {"Ga106": "C107 1.96, C115 1.96, C111 1.96", "C115": "H117 1.09, H116 1.09, H118 1.09, Ga106 1.96"}, "bader_charges_e": {"Ga106": 1.31, "C115": -0.41}, "homo_lumo_gap_eV": {"r²SCAN+rVV10": 5.43, "HSE06-D3(BJ)": 6.16}}, {"state": "the path's start", "is": "a minimum", "energy_eV": -0.97, "lengths_Å": {"C115–Hf101": 2.38, "Ga106–F58": 2.04, "Ga106–C115": 2.2, "F58–Hf101": 2.01}, "bonded_neighbours_Å": {"F58": "Hf101 2.01, Ga106 2.04", "Hf101": "F29 1.89, F58 2.01, F43 2.11, F81 2.14, F64 2.14, F40 2.16, C115 2.38", "Ga106": "C111 1.93, C107 1.94, C115 2.20, F58 2.04", "C115": "H117 1.10, H118 1.10, H116 1.10, Ga106 2.20, Hf101 2.38"}, "bader_charges_e": {"F58": -0.74, "Hf101": 2.84, "Ga106": 1.42, "C115": -0.63, "sum over the atoms from the gas": 0.19}, "gap_eV": {"r²SCAN+rVV10": 4.03, "HSE06-D3(BJ)": 5.08}, "dipole_e_Å": 0.83, "other_bonds_since_the_reactants": "F31–Hf95 parted"}, {"state": "the saddle", "is": "a saddle", "energy_eV": -0.92, "lengths_Å": {"C115–Hf101": 2.29, "Ga106–F58": 1.97, "Ga106–C115": 2.57, "F58–Hf101": 2.04}, "angles_deg": {"Ga106–C115–Hf101": 85, "F58–Hf101–C115": 82, "C115–Ga106–F58": 76, "Hf101–F58–Ga106": 110}, "imaginary_wavenumber_per_cm": 53, "bonded_neighbours_Å": {"F58": "Ga106 1.97, Hf101 2.04", "Hf101": "F29 1.89, F58 2.04, F43 2.14, F64 2.16, F40 2.17, F81 2.17, C115 2.29", "Ga106": "C111 1.92, C107 1.93, F58 1.97", "C115": "H117 1.10, H118 1.10, H116 1.10, Hf101 2.29"}, "bader_charges_e": {"F58": -0.75, "Hf101": 2.81, "Ga106": 1.46, "C115": -0.56}, "gap_eV": {"r²SCAN+rVV10": 4.28, "HSE06-D3(BJ)": 5.38}, "dipole_e_Å": 0.89, "other_bonds_since_the_reactants": "F31–Hf95 parted"}, {"state": "the path's end", "is": "a minimum", "lengths_Å": {"C115–Hf101": 2.23, "Ga106–F58": 1.98, "Ga106–C115": 3.03, "F58–Hf101": 2.05}, "bonded_neighbours_Å": {"F58": "Ga106 1.98, Hf101 2.05", "Hf101": "F29 1.89, F58 2.05, F43 2.16, F40 2.17, F64 2.17, F81 2.22, C115 2.23", "Ga106": "C111 1.92, C107 1.93, F58 1.98, F46 2.16", "C115": "H117 1.09, H118 1.10, H116 1.10, Hf101 2.23"}, "bader_charges_e": {"F58": -0.76, "Hf101": 2.78, "Ga106": 1.5, "C115": -0.49}, "gap_eV": {"r²SCAN+rVV10": 3.8, "HSE06-D3(BJ)": 4.89}, "dipole_e_Å": 0.86, "other_bonds_since_the_reactants": "F46–Ga106 formed, and F31–Hf95 parted"}, {"state": "the surface after the step", "is": "a minimum", "lengths_Å": {"C115–Hf101": 2.17}, "stiff_vibrations_per_cm": [1397, 1408, 2996, 3063, 3083], "bonded_neighbours_Å": {"Hf101": "F29 1.88, F81 2.06, F40 2.08, F43 2.12, F64 2.20, C115 2.17", "C115": "H118 1.09, H117 1.10, H116 1.10, Hf101 2.17"}, "bader_charges_e": {"Hf101": 2.75, "C115": -0.58}, "gap_eV": {"r²SCAN+rVV10": 3.82, "HSE06-D3(BJ)": 4.95}, "band_edges_from_the_vacuum_eV": {"r²SCAN+rVV10": {"highest_filled": -7.64, "lowest_empty": -3.82}, "HSE06-D3(BJ)": {"highest_filled": -8.32, "lowest_empty": -3.37}}, "dipole_e_Å": 0.34, "other_bonds_since_the_reactants": "F31–Hf95 parted"}, {"state": "the leaving gas", "is": "a molecule of GaC₂H₆F", "lengths_Å": {"Ga106–F58": 1.77}, "bonded_neighbours_Å": {"F58": "Ga106 1.77", "Ga106": "F58 1.77, C107 1.94, C111 1.94"}, "bader_charges_e": {"F58": -0.76, "Ga106": 1.49}, "homo_lumo_gap_eV": {"r²SCAN+rVV10": 5.87, "HSE06-D3(BJ)": 6.65}}]}, "structures": {"about": "Positions in Å of the reacting groups and the atoms that hold them, with the vacuum along +z. The minima and saddles are r²SCAN+rVV10's. The slab is periodic in its plane, so two bonded atoms may be printed a cell apart.", "the path's start": "F29 11.48 6.11 16.23; F40 10.14 8.56 15.55; F43 10.85 7.21 13.68; F46 7.14 2.32 16.64; F58 8.59 4.88 15.64; F64 8.35 6.96 13.92; F81 10.56 4.82 14.14; Hf101 9.84 6.43 15.36; Ga106 8.24 5.03 17.64; C107 9.69 3.94 18.33; H108 10.65 4.21 17.87; H109 9.79 4.07 19.41; H110 9.48 2.89 18.13; C111 6.34 5.19 17.97; H112 5.96 6.15 17.65; H113 5.78 4.40 17.46; H114 6.15 5.08 19.04; C115 8.90 7.12 17.44; H116 8.49 7.02 18.46; H117 9.87 7.59 17.65; H118 8.23 7.87 17.00", "the saddle": "F29 11.52 6.07 16.17; F40 10.13 8.56 15.56; F43 10.84 7.23 13.68; F46 7.19 2.46 16.57; F58 8.56 4.85 15.63; F64 8.34 6.94 13.93; F81 10.54 4.80 14.13; Hf101 9.84 6.43 15.39; Ga106 8.14 4.59 17.54; C107 9.71 3.64 18.16; H108 10.59 3.93 17.59; H109 9.90 3.85 19.21; H110 9.56 2.56 18.05; C111 6.35 5.11 18.00; H112 6.08 6.04 17.50; H113 5.64 4.34 17.73; H114 6.29 5.27 19.08; C115 9.00 7.01 17.43; H116 8.76 6.50 18.38; H117 9.84 7.64 17.74; H118 8.14 7.68 17.26", "the path's end": "F29 11.53 6.07 16.18; F40 10.16 8.60 15.57; F43 10.85 7.25 13.70; F46 7.22 2.48 16.54; F58 8.59 4.86 15.77; F64 8.33 6.91 13.94; F81 10.52 4.80 14.13; Hf101 9.84 6.46 15.43; Ga106 8.02 4.21 17.55; C107 9.65 3.41 18.19; H108 10.51 3.79 17.63; H109 9.81 3.63 19.25; H110 9.61 2.32 18.07; C111 6.33 4.98 18.03; H112 6.18 5.93 17.52; H113 5.51 4.31 17.77; H114 6.30 5.16 19.11; C115 9.02 7.07 17.42; H116 8.92 6.31 18.21; H117 9.70 7.82 17.84; H118 8.04 7.55 17.32", "the deeper bound state": "F29 11.05 6.18 16.71; F36 6.16 9.31 16.49; F40 10.32 8.69 15.73; F43 11.04 7.23 13.88; F58 8.32 7.42 16.51; F64 8.54 7.09 13.74; F81 10.61 4.88 14.15; Hf101 9.74 6.45 15.39; Ga106 7.62 8.70 17.81; C107 8.68 10.30 17.69; H108 8.24 11.09 18.29; H109 9.71 10.14 18.01; H110 8.70 10.64 16.65; C111 8.47 4.68 15.76; H112 9.07 3.82 16.07; H113 7.67 4.83 16.49; H114 8.00 4.42 14.80; C115 6.61 7.53 18.96; H116 7.28 6.85 19.49; H117 6.04 8.10 19.70; H118 5.92 6.95 18.34"}, "run_times": ["search for a molecule's low forms with the learned potential OrbMol-v2, 2 runs (10 to 13 atoms): 24 to 27 s each on 8 vCPUs (AMD EPYC).", "search for the step's paths with the learned potential PET-MAD and D3(BJ) (118 atoms): 13,624 s on 16 vCPUs (AMD EPYC).", "r²SCAN+rVV10 relaxation, with the learned potential PET-MAD choosing the steps, 13 runs (105 to 118 atoms): 44 to 949 s each on 16 vCPUs (AMD EPYC, Intel Xeon).", "r²SCAN+rVV10 single point, with a search for lower electronic states, 16 runs (105 to 118 atoms): 84 to 987 s each on 16 vCPUs (AMD EPYC, Intel Xeon).", "r²SCAN+rVV10 relaxation of a molecule in the DFT code, with the learned potential PET-MAD choosing the steps, 3 runs (10 to 13 atoms): 33 to 51 s each on 8 vCPUs (AMD EPYC, Intel Xeon).", "r²SCAN+rVV10 single point of a molecule in the DFT code, with a search for lower electronic states, 5 runs (10 to 13 atoms): 36 to 55 s each on 8 vCPUs (AMD EPYC, AMD EPYC 9755).", "r²SCAN+rVV10 search for saddles and their ends in the DFT code, with the learned potential PET-MAD choosing the steps (118 atoms): 1,782 s on 16 vCPUs (AMD EPYC).", "rev-vdW-DF2 single point of a molecule in the DFT code, with a search for lower electronic states, 4 runs (10 to 13 atoms): 16 to 47 s each on 8 vCPUs (AMD EPYC, Intel Xeon).", "RPBE single point of a molecule in the DFT code, with a search for lower electronic states, 4 runs (10 to 13 atoms): 14 to 22 s each on 8 vCPUs (AMD EPYC).", "HSE06-D3(BJ) single point of a molecule in the DFT code, with a search for lower electronic states, 3 runs (10 to 13 atoms): 23 to 42 s each on 8 vCPUs (AMD EPYC, Intel Xeon).", "ωB97M-V single point of a molecule in the DFT code, with a search for lower electronic states, 2 runs (10 to 13 atoms): 59 to 85 s each on 8 vCPUs (AMD EPYC).", "rev-vdW-DF2 single point, with a search for lower electronic states, 4 runs (105 to 118 atoms): 50 to 124 s each on 16 vCPUs (AMD EPYC, Intel Xeon).", "RPBE single point, with a search for lower electronic states, 4 runs (105 to 118 atoms): 32 to 109 s each on 16 vCPUs (AMD EPYC, Intel Xeon).", "HSE06-D3(BJ) single point, with a search for lower electronic states, 2 runs (105 atoms): 20 to 21 s each on one H200.", "ωB97M-V single point, with a search for lower electronic states, 2 runs (105 atoms): 39 to 47 s each on one H200.", "rev-vdW-DF2 single points on 4 structures in the DFT code, with a search for lower electronic states (118 atoms): 352 s on 16 vCPUs (Intel Xeon).", "RPBE single points on 4 structures in the DFT code, with a search for lower electronic states (118 atoms): 199 s on 16 vCPUs (AMD EPYC).", "HSE06-D3(BJ) single points on 4 structures in the DFT code, with a search for lower electronic states (118 atoms): 81 s on one H100.", "ωB97M-V single points on 4 structures in the DFT code, with a search for lower electronic states (118 atoms): 211 s on one H100.", "r²SCAN+rVV10 force constants by finite differences in the DFT code, 5 runs (105 to 118 atoms): 620 to 2,556 s each on 16 vCPUs (AMD EPYC, AMD EPYC 9755, Intel Xeon).", "r²SCAN+rVV10 force constants by finite differences in the DFT code, 2 runs (10 to 13 atoms): 316 to 337 s each on 8 vCPUs (AMD EPYC).", "search for bound states with the learned potential PET-MAD and D3(BJ) (118 atoms): 411 s on 16 vCPUs (AMD EPYC).", "HSE06-D3(BJ) single point, with a search for lower electronic states (118 atoms): 21 s on one H100.", "ωB97M-V single point, with a search for lower electronic states (118 atoms): 51 s on one H100.", "search for low forms with the learned potential PET-MAD and D3(BJ) (108 atoms): 823 s on 16 vCPUs (AMD EPYC).", "HSE06-D3(BJ) single point, with a search for lower electronic states (108 atoms): 1,756 s on 16 vCPUs (Intel Xeon).", "ωB97M-V single point, with a search for lower electronic states (108 atoms): 4,780 s on 16 vCPUs (AMD EPYC 9755).", "r²SCAN+rVV10 relaxation of a molecule in the DFT code, with the learned potential OrbMol-v2 choosing the steps, 2 runs (10 to 13 atoms): 18 to 20 s each on 16 vCPUs (AMD EPYC).", "HSE06-D3(BJ) single point of a molecule in the DFT code, with a search for lower electronic states (13 atoms): 14 s on one H200.", "ωB97M-V single point of a molecule in the DFT code, with a search for lower electronic states, 2 runs (10 to 13 atoms): 19 to 20 s each on one H200.", "a run of the DFT code that needed more memory (10 atoms): 65 s on 8 vCPUs (AMD EPYC)."]}